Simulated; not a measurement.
{"formula": "La2O2(O2)", "space_group": "Immm", "property": "relaxed structure and formation energy", "method": {"name": "r²SCAN", "program": "dft", "known_error": "On oxides and halides in our tests, it missed measured formation enthalpies by 0.07 eV per atom and volumes by 1% on average. Its competing phases and elements may have used any of our builds. Put on one zero, their energies agreed within 0.13 meV per atom in nine of ten, but about one magnetic run in fifty ended in another state."}, "notes": ["A learned potential took the relaxation's first steps, and DFT finished it. No distortion of lower symmetry was looked for, except any that an order of spins or orbitals brings, so the crystal may be unstable against one.", "The hull is built from a list of measured and predicted phases of these elements, in the same method. Most of those were relaxed by a learned potential and then loosely by DFT, which in a few left the potential's cell as it was.", "A label such as O1 counts that element's sites, in the structure's order.", "The formation energy is relative to double hcp La and O₂ molecules.", "The gap in r²SCAN is typically 20 to 30% too narrow, by our tests."], "values": {"formation_energy_eV_per_atom": -3.063, "energy_above_hull_meV_per_atom": 78, "cohesive_energy_eV_per_atom": 6.27, "band_gap_eV": 3.4, "gap_is_direct": true, "least_direct_gap_eV": 3.4, "density_g_per_cm3": 5.73, "volume_Å3_per_atom": 16.52, "magnetic_order": "none", "dimensions_of_bonding": 3, "is_polar": false, "nearest_neighbours_Å": {"O–O": 1.49, "La–O": 2.37}, "neighbours": {"La": "8 O (2 at 2.37, 2 at 2.42 and 4 at 2.69 Å)", "O1": "1 O at 1.49 Å and 4 La at 2.69 Å", "O2": "4 La (2 at 2.37 and 2 at 2.42 Å)"}, "shortest_distances_of_other_pairs_Å": {"La–La": 3.57}, "lowest_mixture_of_other_formulas": [{"formula": "La2O3", "space_group": "P-3m1", "share_of_atoms": 0.833, "formation_energy_eV_per_atom": -3.683, "structure_is_from": "the Materials Project"}, {"formula": "O2", "space_group": "C2/m", "share_of_atoms": 0.167, "formation_energy_eV_per_atom": -0.028, "structure_is_from": "the Materials Project"}], "energy_above_that_mixture_meV_per_atom": 10}, "structure": {"cell": {"a": 3.738, "b": 4.418, "c": 12.002}, "sites": [["La", "4i", 0, 0, 0.3513], ["O", "4g", 0, 0.331, 0], ["O", "4j", 0.5, 0, 0.2301]], "relaxed_in": "r²SCAN", "before_relaxation": {"source": "a calculated one from the Alexandria database", "space_group": "Immm", "cell": {"a": 3.744, "b": 4.451, "c": 12.043}, "sites": [["La", "4i", 0, 0, 0.3507], ["O", "4g", 0, 0.3305, 0], ["O", "4j", 0.5, 0, 0.2304]]}}, "notes_on_the_results": {"notes": ["Through its 8 O, La shares faces with 3 La, edges with 6 La, and corners with 2 La.", "The crystal lies 78 meV per atom above another structure of this formula, one built by analogy with a form of NdO₂, in space group C2/m. That structure has a formation energy of −3.141 eV per atom and 15.5 Å³ per atom, and is listed with 6 atoms in its primitive cell. On its own mesh of k-points, that structure's gap is 4.0 eV in r²SCAN.", "No moments survive from a start with parallel spins.", "The band gap is direct, at the zone-boundary point k = (0, 0, 1). Here k is in the reciprocal axes of the conventional cell."]}, "run_times": {"relaxation_and_ground_state": ["The learned potential PET-MAD, first guess at the structure, which DFT may not use (6 atoms): 20 s on 4 vCPUs (AMD EPYC).", "r²SCAN single point, 2 runs (6 atoms): 7 s (120 k-points, spin-polarised) and 8 s (405 k-points) on 4 vCPUs (AMD EPYC).", "r²SCAN relaxation (6 atoms, 120 k-points, 6 steps): 7 s on 4 vCPUs (AMD EPYC).", "r²SCAN single point with band energies, 2 runs (6 atoms, 120 k-points): 6 s (bands at 4 k-points) and 7 s (bands at 119 k-points) on 4 vCPUs (AMD EPYC).", "Together these used 3.7 vCPU-minutes."]}}